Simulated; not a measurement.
{"formula": "TiNb4Mo3", "space_group": "Pmmm", "property": "electric field gradients and quadrupole couplings", "method": {"name": "r²SCAN", "program": "dft", "known_error": "In our tests on 74 crystals, 83 quadrupole couplings of various elements lay typically 10% from the measured ones, and within 25% four times in five, though small ones can be far off."}, "notes": ["The gradients are for atoms at rest. Vzz is the tensor's principal value of largest size. A coupling is the size of eQVzz/h, for the isotope's tabulated quadrupole moment Q (Stone, IAEA, INDC(NDS)-0833, 2021). A site's number counts its element's sites in the structure's order."], "caution": "Some of these results are doubtful; see the notes after them.", "values": {"sites": {"Ti": {"Vzz_1e21_V_per_m2": -0.6, "asymmetry": 0.05, "isotope": "49Ti", "quadrupole_coupling_size_MHz": 3.59, "highest_NQR_line_MHz": 0.77}, "Nb1": {"Vzz_1e21_V_per_m2": -5.29, "asymmetry": 0.95, "Vzz_axis": "along c", "isotope": "93Nb", "quadrupole_coupling_size_MHz": 40.9, "highest_NQR_line_MHz": 6.3}, "Nb2": {"Vzz_1e21_V_per_m2": 1.12, "asymmetry": 0.56, "Vzz_axis": "along a", "isotope": "93Nb", "quadrupole_coupling_size_MHz": 8.68, "highest_NQR_line_MHz": 1.41}, "Nb3": {"Vzz_1e21_V_per_m2": 3.02, "asymmetry": 0.84, "Vzz_axis": "along c", "isotope": "93Nb", "quadrupole_coupling_size_MHz": 23.4, "highest_NQR_line_MHz": 3.67}, "Mo1": {"Vzz_1e21_V_per_m2": 0.93, "asymmetry": 0.63, "isotope": "95Mo", "quadrupole_coupling_size_MHz": 0.496, "highest_NQR_line_MHz": 0.139}, "Mo2": {"Vzz_1e21_V_per_m2": -0.62, "asymmetry": 0.04, "isotope": "95Mo", "quadrupole_coupling_size_MHz": 0.329, "highest_NQR_line_MHz": 0.099}}}, "structure": {"cell": {"a": 3.226, "b": 4.581, "c": 9.114}, "sites": [["Ti", "1a", 0, 0, 0], ["Nb", "1f", 0.5, 0.5, 0], ["Nb", "1h", 0.5, 0.5, 0.5], ["Nb", "2s", 0.5, 0, 0.2575], ["Mo", "1c", 0, 0, 0.5], ["Mo", "2r", 0, 0.5, 0.2454]], "relaxed_in": "r²SCAN", "starting_structure": "a calculated one from the Alexandria database"}, "ground_state": {"method": "r²SCAN", "program": "dft", "energy_above_hull_meV_per_atom": 22, "magnetic_order": "none"}, "notes_on_the_results": {"notes": ["At Nb2, a coarser mesh of k-points changes the gradient by 9%.", "By Löwdin's projections, Nb1's d orbitals hold 4.44 electrons, and dxy + dx²−y² − (dxz + dyz)/2 − dz² is +0.02, with z along the axis of Vzz; Nb2's d orbitals hold 4.23 electrons, and dxy + dx²−y² − (dxz + dyz)/2 − dz² is +0.02, with z along the axis of Vzz; Nb3's d orbitals hold 4.33 electrons, and dxy + dx²−y² − (dxz + dyz)/2 − dz² is −0.03, with z along the axis of Vzz. These counts move charge from anions to cations, so they compare only between sites with like neighbours, and to about 0.03 electron. A positive imbalance makes Vzz more positive, but uneven p orbitals, which aren't counted, often outweigh it.", "At Ti, Mo1 and Mo2, a coarser mesh of k-points may change the gradient by up to a quarter, or by 0.04 × 10²¹ V/m² where it is small.", "Where the asymmetry is near 1, Vzz's sign and axis say little."]}, "run_times": {"this_property": ["r²SCAN single point with electric field gradients, 2 runs (8 atoms): 12 s (1,400 k-points) and 18 s (2,940 k-points) on 16 vCPUs (AMD EPYC).", "r²SCAN single point (8 atoms, 640 k-points): 32 s on 4 vCPUs (AMD EPYC).", "Together these used 10 vCPU-minutes."]}}